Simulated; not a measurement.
{"formula": "MgCu3Al9", "space_group": "C2/m", "property": "Bader charges", "method": {"name": "r²SCAN, with Bader's analysis of the density", "program": "our DFT code", "known_error": "In our tests on over 100 crystals, our DFT code's and VASP's mean charges of an element differed by 0.01 e in the median, and by about 0.3 e at most, in perchlorates, where our DFT code's match a calculation with all the electrons."}, "notes": ["Sites are numbered by element in the order of the structure's list, and are given only where an element's atoms differ by 0.05 e or more.", "A Bader charge is not an oxidation state: in a salt it's usually smaller, and in an alloy it also counts how the atoms share the space.", "Our own script averages the atoms' charges, and gives any maximum of the density on a bond between two like atoms of a non-metal or metalloid to those atoms.", "Electrons between the atoms, as in an electride, count as an atom's unless the density has a maximum there."], "structure": {"cell": {"a": 4.95, "b": 12.744, "c": 6.765, "beta": 110.29}, "sites": [["Mg", "2a", 0, 0, 0], ["Cu", "2d", 0, 0.5, 0.5], ["Cu", "4e", 0.25, 0.25, 0], ["Al", "2c", 0, 0, 0.5], ["Al", "8j", 0.0992, 0.3908, 0.211], ["Al", "8j", 0.1674, 0.1787, 0.3439]], "relaxed_in": "r²SCAN", "starting_structure": "a calculated one from the Alexandria database"}, "values": {"mean_charges_e": {"Mg": 1.57, "Cu": -1.5, "Al": 0.33}, "charges_of_unlike_sites_e": {"Cu1": -1.79, "Cu2": -1.36, "Al1": 0.37, "Al2": 0.24, "Al3": 0.4}, "mean_basin_volumes_Å3": {"Mg": 7.0, "Cu": 19.2, "Al": 15.1}}, "ground_state": {"method": "r²SCAN", "program": "our DFT code", "energy_above_hull_meV_per_atom": 84, "magnetic_order": "none"}, "run_times": {"this_property": ["Our DFT code, r²SCAN single point with Bader charges (13 atoms, 450 k-points): 18 s on 16 vCPUs (AMD EPYC)."]}}